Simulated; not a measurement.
{"formula": "Co2(OH)3Cl", "space_group": "C2/m", "property": "band gap and magnetic moments under pressure", "method": {"name": "r²SCAN+U (U = 2.3 eV on Co), from cells of slightly less and more volume with the shape and atoms relaxed, at 0 K", "program": "dft", "known_error": "In our tests of r²SCAN on nine mostly stiff crystals without moments, the gap's dE/d ln V was on average 1.0 eV from the measured one and its dE/dP 7 meV per GPa, though a soft crystal's error per GPa can be many times that, and those tests say nothing of a magnet's slopes."}, "notes": ["The remaining notes are on the crystal's structure and ground state.", "In our tests on oxides, the gap in r²SCAN with a U missed measured ones by 0.5 eV on average, and was about as often too wide as too narrow.", "r²SCAN+U can choose the wrong magnetic order, or give one to a crystal that really has none.", "With a U, an order of the d orbitals can distort a crystal far more than it really does."], "caution": "The crystal's structure or ground state is in some doubt; see the notes after the results.", "structure": {"cell": {"a": 10.385, "b": 6.887, "c": 6.219, "beta": 118.01}, "sites": [["Co", "2a", 0, 0, 0], ["Co", "2c", 0, 0, 0.5], ["Co", "4e", 0.25, 0.25, 0], ["O", "4i", 0.2322, 0, 0.1624], ["O", "8j", 0.0329, 0.1964, 0.7708], ["H", "4i", 0.2732, 0, 0.3376], ["H", "8j", 0.0341, 0.3042, 0.2716], ["Cl", "4i", 0.2827, 0, 0.7149]], "relaxed_in": "r²SCAN+U (U = 2.3 eV on Co)", "starting_structure": "a calculated one from the Materials Cloud three-dimensional crystals database, as copied in the data set Massive Atomic Diversity"}, "values": {"gap_slope_with_pressure_meV_per_GPa": -22.1, "gap_slope_with_log_volume_eV": 1.32, "least_direct_gap_slope_with_log_volume_eV": 1.33, "log_moment_slope_with_log_volume": 0.03, "hydrostatic_bulk_modulus_GPa": 59.7}, "ground_state": {"method": "r²SCAN+U", "program": "dft", "energy_above_hull_meV_per_atom": 0, "band_gap_eV": 3.03, "magnetic_order": "ferrimagnetic", "kind_of_order_is_decided_in_this_method": false}, "notes_on_the_results": {"notes": ["With 2% less and more volume (steps of 0.02 in ln V), and the shape and atoms relaxed, in the same magnetic order, the pressure changes by +1.24 and −1.15 GPa, which is a bulk modulus of 59.7 GPa. Each 1% of volume changes a by 0.27%, b by 0.37% and c by 0.30%, and the angles too.", "The r²SCAN+U gap changes by −27 meV when squeezed and by +26 meV when stretched, so dE/d ln V is 1.32 eV and dE/dP is −22.1 meV per GPa.", "The least direct gap changes by −27 meV when squeezed and by +26 meV when stretched, so its dE/d ln V is 1.33 eV and its dE/dP is −22.4 meV per GPa.", "The integral of the spin density's size, which is 0.65 μB per atom, changes by −0.06% when squeezed and by +0.06% when stretched, so d ln m/d ln V is 0.03. The net moment doesn't change.", "The remaining notes are on the crystal's structure and ground state.", "The crystal's structure is within 0.1 Å of space group R-3m.", "The crystal's relaxation began in space group R-3m with 18 atoms in the primitive cell, and didn't keep that symmetry.", "The magnetic order is undecided, since the lowest states are too close to rank with confidence."]}, "run_times": {"this_property": ["r²SCAN+U relaxation in a fixed cell, 9 runs (18 atoms, 192 k-points, spin-polarised): from 19 s (1 step) to 48 s (5 steps) on 16 vCPUs (AMD EPYC), summing to 5.4 min.", "r²SCAN+U single point with band energies, 3 runs (18 atoms, 192 k-points, bands at 69 k-points, spin-polarised): 21 to 25 s each on 16 vCPUs (AMD EPYC), summing to 71 s.", "Together these used 1.8 vCPU-hours."]}}